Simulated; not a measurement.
{"formula": "Rb2AgInF6", "space_group": "Fm-3m", "property": "effective masses", "method": {"name": "r²SCAN without spin–orbit coupling or phonons, as the bare bands' conductivity masses, averaged over each edge's carriers at 300 K", "program": "The DFT code and BoltzTraP2 26.3.1", "known_error": "In our tests against HSE06 with spin–orbit coupling, r²SCAN's mean masses were 8% off for the electrons of 12 semiconductors and 13% off for the holes of nine, which were mostly too light."}, "notes": ["The distance to the next band is the least at one k-point, among the states within 0.1 eV of the edge.", "Spin–orbit coupling on its heavy atoms can change the masses markedly.", "The remaining notes are on the crystal's structure and ground state.", "r²SCAN puts Cu's and Ag's filled d levels too high, so such a compound's gap is typically 1 to 2 eV too narrow, and can close."], "values": {"electron_mass_mₑ": 0.48, "electron_density_of_states_mass_mₑ": 0.47, "effective_density_of_conduction_states_at_300_K_per_cm3": 8.1e+18, "conduction_bottom_at": "Γ", "distance_to_the_next_conduction_band_eV": 4.17, "hole_mass_mₑ": 2.6, "hole_density_of_states_mass_mₑ": 12, "effective_density_of_valence_states_at_300_K_per_cm3": 9.9e+20, "valence_top_at": "X", "distance_to_the_next_valence_band_eV": 0.0}, "structure": {"cell": {"a": 8.918}, "sites": [["Rb", "8c", 0.25, 0.25, 0.25], ["Ag", "4a", 0, 0, 0], ["In", "4b", 0.5, 0.5, 0.5], ["F", "24e", 0.2675, 0, 0]], "relaxed_in": "r²SCAN", "starting_structure": "a calculated one from the Materials Project"}, "ground_state": {"method": "r²SCAN", "program": "dft", "energy_above_hull_meV_per_atom": 0, "magnetic_order": "none"}, "notes_on_the_results": {"notes": ["The valence band comes within 0.02 eV of its top at Γ too."]}, "run_times": {"this_property": ["r²SCAN single point with band energies, 4 runs (10 atoms, 4×4×4 k-mesh): from 5 s (bands at 1 k-point) to 17 s (bands at 114 k-points) on 4 vCPUs (AMD EPYC), summing to 43 s.", "r²SCAN single point with band energies, 2 runs (10 atoms, 4×4×4 k-mesh, bands at 320 k-points): 5 to 15 s each on 16 vCPUs (AMD EPYC).", "BoltzTraP2, band interpolation and Boltzmann transport (10 atoms, 3 bands, 202 irreducible k-points): 5 s on 4 vCPUs (Intel Xeon).", "Together these used 8.5 vCPU-minutes."]}}